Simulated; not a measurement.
{"formula": "BaPt2Zn3", "space_group": "P6/mmm", "property": "Bader charges", "method": {"name": "r²SCAN, with Bader's analysis of the density", "program": "our DFT code", "known_error": "In our tests on over 100 crystals, our DFT code's and VASP's mean charges of an element differed by 0.01 e in the median, and by about 0.3 e at most, in perchlorates, where our DFT code's match a calculation with all the electrons."}, "notes": ["A Bader charge is not an oxidation state: in a salt it's usually smaller, and in an alloy it also counts how the atoms share the space.", "Our own script averages the atoms' charges, and gives any maximum of the density on a bond between two like atoms of a non-metal or metalloid to those atoms.", "Electrons between the atoms, as in an electride, count as an atom's unless the density has a maximum there.", "The values leave out spin–orbit coupling."], "caution": "The crystal's structure or ground state is in some doubt; see the notes after the results.", "structure": {"cell": {"a": 5.854, "c": 3.953}, "sites": [["Ba", "1a", 0, 0, 0], ["Pt", "2c", "1/3", "2/3", 0], ["Zn", "3g", 0.5, 0, 0.5]], "relaxed_in": "r²SCAN", "starting_structure": "a calculated one from the Alexandria database"}, "values": {"mean_charges_e": {"Ba": 1.22, "Pt": -1.04, "Zn": 0.28}, "mean_basin_volumes_Å3": {"Ba": 25.5, "Pt": 23.3, "Zn": 15.1}}, "ground_state": {"method": "r²SCAN", "program": "our DFT code", "energy_above_hull_meV_per_atom": 66, "magnetic_order": "none"}, "notes_on_the_results": {"notes": ["The remaining notes are on the crystal's structure and ground state.", "The crystal lies 66 meV per atom above another structure of this formula, one from our own calculations in space group Pnma."]}, "run_times": {"this_property": ["Our DFT code, r²SCAN single point with Bader charges (6 atoms, 1,053 k-points): 30 s on 4 vCPUs (Intel Xeon)."]}}